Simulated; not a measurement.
{"formula": "Cr5Ge3", "space_group": "I4/mcm", "property": "relaxed structure and ground state", "method": {"name": "vdW-DF2", "program": "VASP 6.6.1", "in_general": "The crystal is relaxed with density functional theory in VASP, a plane-wave PAW code, using vdW-DF2, a nonlocal van der Waals functional, with spin. DFT starts from a learned potential's guess (PET-MAD or PET-OMat) where that lies near the starting structure, and from the starting structure too where the guess goes far. A few collinear magnetic orders are tried wherever a moment survives, and the relaxation keeps the starting symmetry unless such an order lowers it. All this is at 0 K, for perfectly ordered crystals, without zero-point energy, spin–orbit coupling or a Hubbard U. VASP gives the energies, forces and stresses, and our own optimiser moves the atoms and the cell, with the stress corrected for the finite cutoff.", "caveats": ["This functional's exchange is a GGA's, which makes a magnetic insulator's gap far too narrow, or closes it. In our test rev-vdW-DF2 gave NiCl₂ 1.0 eV, where HSE06 gave 4.2."]}, "notes": ["This functional's exchange is a GGA's, which makes a magnetic insulator's gap far too narrow, or closes it. In our test rev-vdW-DF2 gave NiCl₂ 1.0 eV, where HSE06 gave 4.2."], "structure": {"cell": {"a": 9.637, "c": 4.929}, "sites": [["Cr", "4b", 0, 0.5, 0.25], ["Cr", "16k", 0.0786, 0.2344, 0], ["Ge", "4a", 0, 0, 0.25], ["Ge", "8h", 0.1642, 0.6642, 0]], "relaxed_in": "vdW-DF2", "starting_structure": "a calculated one from the Materials Project", "before_relaxation": {"space_group": "I4/mcm", "cell": {"a": 9.321, "c": 4.717}, "sites": [["Cr", "4b", 0, 0.5, 0.25], ["Cr", "16k", 0.0782, 0.2351, 0], ["Ge", "4a", 0, 0, 0.25], ["Ge", "8h", 0.1666, 0.6666, 0]]}}, "values": {"volume_Å3_per_atom": 14.31, "density_g_per_cm3": 6.93, "formation_energy_eV_per_atom": 0.245, "band_gap_eV": 0.0, "magnetic_order": "ferrimagnetic", "net_spin_moment_μB_per_formula_unit": 0.09, "largest_atomic_spin_moment_μB": 2.16}, "notes_on_the_results": {"notes": ["Relaxed Cr₅Ge₃: space group I4/mcm, 16 atoms in the primitive cell, 14.31 Å³ per atom, 6.93 g/cm³", "Neighbours: Cr1 has 10 Cr (2 at 2.46 and 8 at 2.94 Å) and 4 Ge at 2.55 Å. Cr2 has 6 Ge at 2.54 to 2.78 Å and 5 Cr (1 at 2.55, 2 at 2.89 and 2 at 2.94 Å). Ge1 has 2 Ge at 2.46 Å and 8 Cr at 2.68 Å. Ge2 has 10 Cr at 2.54 to 2.78 Å.", "Formation energy: 0.245 eV per atom, from antiferromagnetic bcc Cr (space group Im-3m) and Ge (space group Fd-3m).", "Magnetism: ferrimagnetic, with a net moment of 0.09 μB per formula unit (μ₀M = 0.009 T). Spins are opposed in all of the Cr2–Cr2 pairs at 2.55 Å and in all at 2.89 Å. The moments within atomic spheres, whose radii are about 0.4 of each atom's shortest bond and so grow with it, are Cr2 −2.04 to 2.16 μB.", "This is the lowest state found from 86 collinear starts (two more did not converge). On one structure close to the final one, rougher runs with fewer k-points give the states these energies in meV per magnetic atom, by the share of pairs that are opposed: this order (all of Cr2–Cr2 at 2.55 Å and all at 3.25 Å), −76; all of Cr1–Cr1 at 2.46 Å, none of Cr2–Cr2 at 2.55 Å and none at 3.25 Å (1.1 μB on Cr), −30; all of Cr1–Cr1 at 2.46 Å, all of Cr2–Cr2 at 2.55 Å and all at 3.25 Å (1.1 to 1.4 μB on Cr), −17.0; parallel (0.4 μB on only 4/5 of the Cr), 0. With each relaxed and with the full k-points, this state lies 44 meV per magnetic atom below the state without moments. The list leaves out further states, from +1.8 up. The atoms that count as magnetic here are 4/5 of the Cr.", "This order strains the crystal by up to 0.6% and shifts atoms by up to 0.09 Å, which is averaged out in the structure above.", "Band gap (vdW-DF2): none, so it is a metal. The density of states at the Fermi level, averaged over about 0.1 eV, is 0.88 per eV per atom. Its spin polarisation is 7%, in favour of the majority spin."]}, "run_times": {"this_calculation": ["VASP, vdW-DF2 single point, 92 runs: from 2.0 min (16 atoms, 160 k-points, light settings) to 2.7 h (16 atoms, 160 k-points, spin-polarised, light settings) on 32 vCPUs, summing to 39 h.", "The learned potential PET-OMat, finite-difference Hessian to precondition DFT's relaxation, 14 runs (16 atoms): 7 to 13 s each on 4 vCPUs, summing to 2.3 min.", "VASP, vdW-DF2 relaxation, 14 runs (16 atoms, spin-polarised): from 12 min (96 k-points, 4 steps) to 4.5 h (96 k-points, 17 steps) on 32 vCPUs, summing to 12 h.", "VASP, vdW-DF2 single point, with its SCF unconverged, 5 runs (16 atoms, 160 k-points, spin-polarised, light settings): 55 min to 1.8 h each on 32 vCPUs, summing to 6.2 h.", "VASP, check of an input that wasn't run, unfinished, 3 runs: 1 to 2 s each on 32 vCPUs, summing to 5 s.", "VASP, vdW-DF2 single point with band energies (16 atoms, 192 k-points, bands at 182 k-points, spin-polarised): 33 min on 32 vCPUs (AMD EPYC).", "Together these used 1868 vCPU-hours."]}}